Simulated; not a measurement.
{"formula": "LuTaO4", "space_group": "I4_1/a", "property": "point defect", "of": {"defect": "Cl on O's site"}, "method": {"name": "HSE06 supercell at one k-point, with the atoms held where r²SCAN left them after a search in PBEsol, and corrected for its size", "program": "VASP 6.6.1, with our DFT code for the band gap and the permittivities, and pydefect 0.10.1 for the correction"}, "notes": ["Charges from +1 to −3 were calculated, in a supercell of 60 atoms whose images lie 9.7 Å apart. There, at one mean-value k-point, away from Γ, VASP relaxed 19 defect structures with PBEsol, and then, with r²SCAN, the best at each charge that the defect held. A relaxation stops, often at its first step in the second functional, once it is predicted to gain under 4 meV more in the first or 8 meV in the second, and that gain is counted. One that runs out of steps may have up to 50 meV left. The size correction (after Kumagai and Oba) uses a static permittivity of 16 to 25 by axis.", "A charge more negative than −1 would be unusual for this defect, and isn't counted. Its last electrons may be trapped on the host's atoms beside it.", "Only the nearest neighbours are listed, so longer bonds may be left out.", "In such a compound of Ta, HSE06's gap may be too wide as well as too narrow, and the levels' depths err with it.", "The remaining notes are on the crystal's structure and ground state.", "In a wide-gap oxide of Ti, V, Nb, Ta, Mo or W, the gap in r²SCAN is typically 0 to 15% below the measured edge of absorption, by our tests."], "caution": "Some of these results are doubtful; see the notes after them.", "structure": {"origin_choice": 2, "cell": {"a": 5.134, "c": 10.794}, "sites": [["Lu", "4a", 0, 0.25, 0.125], ["Ta", "4b", 0, 0.25, 0.625], ["O", "16f", 0.1848, 0.0007, 0.2834]], "relaxed_in": "r²SCAN", "starting_structure": "a guess, made by putting other elements into another crystal's structure, and relaxing or resizing it with learned potentials"}, "values": {"host_band_gap_eV": 6.01, "stable_charges": [1, -1], "further_charges_may_be_stable": true, "transition_levels": [{"charges": "+1/-1", "above_valence_band_eV": 4.65, "below_conduction_band_eV": 1.36}]}, "ground_state": {"method": "r²SCAN", "program": "our DFT code", "energy_above_hull_meV_per_atom": 14, "magnetic_order": "none"}, "notes_on_the_results": {"notes": ["VASP then ran HSE06 on six of the defect's structures and on the perfect cell, with the atoms held. Those are the states that were stable in r²SCAN or might become so, and the hybrid hasn't tested any other charge. The valence-band top is the perfect cell's highest level, moved by r²SCAN's step from its k-point to the true top, and the gap of 6.0 eV is HSE06's by our DFT code. These values leave out spin–orbit coupling, which narrows the ground state's gap by 0.05 eV.", "The study in r²SCAN has these doubts. At a charge of −2, but for the move of the conduction-band bottom to HSE06's, electrons are bound hardly more deeply than in the perfect crystal, if at all, and may lie on the host. So that charge isn't counted. By this method an electron also traps itself in the perfect crystal, by 0.82 eV, so no more than the rest of its depth binds it to the defect. Whether a charge more negative than 0 is stable isn't known, since that turns on an energy that this method can't give. The hybrid ran only on its structures, so a level beside a charge of −2 isn't settled here either.", "As the Fermi level rises through the gap, the defect's charge seems to go from +1 to −1, then −2, then −3. (+1/−1) lies 4.65 eV above the valence-band top and 1.36 eV below the conduction-band bottom. It takes more than one electron at once, but there the charge 0 lies 0.03 eV higher, so near that a negative U isn't shown. (−1/−2) isn't settled, and came out 4.84 eV above the valence-band top and 1.17 eV below the conduction-band bottom. (−2/−3) isn't settled, and came out 5.03 eV above the valence-band top and 0.98 eV below the conduction-band bottom.", "Counting from the valence-band top, the study from r²SCAN's energies, in the same gap, has (+1/0) at 4.38 eV; (0/−2) unsettled at 4.83 eV; (−2/−3) at 5.00 eV. That study's energy at a charge of 0 isn't plain r²SCAN's, whose self-interaction tends to spread a carrier. The trapped electron's energy is taken from its orbital, as calculated in the same structure without that carrier. Not all of that study's levels are settled.", "At a charge of +1, it has 2 Ta at 2.38 to 2.89 Å, 2 Lu at 2.57 Å and 6 O at 2.69 to 2.88 Å, where O had 2 Ta at 1.88 to 2.68 Å, 2 Lu at 2.29 to 2.34 Å and 6 O at 2.67 to 2.76 Å. At a charge of −1, it has 2 Ta at 2.48 to 2.83 Å, 2 Lu at 2.59 to 2.66 Å and 8 O at 2.74 to 3.00 Å, where O had 2 Ta at 1.88 to 2.68 Å, 2 Lu at 2.29 to 2.34 Å and 8 O at 2.67 to 3.00 Å, and lies 0.3 Å off the site, and one Ta atom has moved 0.9 Å away from the defect's site. At a charge of −2, with one unpaired electron and 73% of the atoms' spin on two Ta, it has 2 Ta at 2.44 to 2.78 Å, 2 Lu at 2.57 to 2.66 Å and 6 O at 2.73 to 2.84 Å, where O had 2 Ta at 1.88 to 2.68 Å, 2 Lu at 2.29 to 2.34 Å and 6 O at 2.67 to 2.76 Å, and lies 0.3 Å off the site, and one Ta atom has moved 0.8 Å away from the defect's site. At a charge of −3, it has 2 Ta at 2.45 to 2.77 Å, 2 Lu at 2.57 to 2.67 Å and 6 O at 2.73 to 2.86 Å, where O had 2 Ta at 1.88 to 2.68 Å, 2 Lu at 2.29 to 2.34 Å and 6 O at 2.67 to 2.76 Å, and lies 0.3 Å off the site, and one Ta atom has moved 0.8 Å away from the defect's site.", "With self-interaction taken out, the study in r²SCAN traps an electron 1.63 eV from the conduction-band bottom, at a charge of 0. Methods can differ by half an eV or more on such a carrier, even on one structure.", "The remaining notes are on the crystal's structure and ground state.", "The crystal lies 14 meV per atom above another structure of this formula, one from the Materials Project in space group P2/c."], "on_the_method": {"known_error": "Twenty donors' levels were 0.13 eV from measured ones on average, but the eight deeper than 0.1 eV were 0.3 off and the worst 1.2."}}, "run_times": {"this_property": ["Our DFT code, r²SCAN single point (12 atoms, 75 k-points): 9 s on 4 vCPUs (Intel Xeon).", "Our DFT code, HSE06 single point with band energies (12 atoms, 32 k-points, bands at 2 k-points): 15 s on 16 vCPUs (AMD EPYC).", "Our DFT code, r²SCAN single point with band energies (12 atoms, 128 k-points, bands at 4 k-points): 12 s on 4 vCPUs (Intel Xeon).", "Our DFT code, r²SCAN DFPT Γ-point phonons, permittivity and Born charges with their ground state (12 atoms, 75 k-points, further k-points of its own for the field's response): 17 s on 16 vCPUs (AMD EPYC).", "pydefect, finite-size charge corrections, 30 runs: 2 to 3 s each on 4 vCPUs, summing to 66 s.", "Its runs, timed or not, include those on the perfect crystal, and the semilocal search for the defect's structures."]}}